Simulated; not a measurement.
{"formula": "YPt2B2C", "space_group": "I4/mmm", "property": "relaxed structure and formation energy", "method": {"name": "r²SCAN", "program": "dft", "known_error": "On alloys and other crystals with few anions or none in our tests, it missed measured formation enthalpies by 0.05 eV per atom and volumes by 1.5% on average. Its competing phases and elements may have used one too. Put on one zero, their energies agreed within 0.13 meV per atom in nine of ten, but about one magnetic run in fifty ended in another state."}, "notes": ["A learned potential took the relaxation's first steps, and DFT finished it. No distortion of lower symmetry was looked for, except any that an order of spins or orbitals brings, so the crystal may be unstable against one.", "The values with spin–orbit coupling rest on a further run, with no atom moved. All the others leave it out.", "The hull is built from a list of measured and predicted phases of these elements, in the same method. Most of those were relaxed by a learned potential and then loosely by DFT, which in a few left the potential's cell as it was.", "In our tests the cohesive energies of 22 transition metals missed by 0.4 eV per atom on average, and a compound carries its elements' errors in proportion.", "The states at the Fermi level are averaged over about 0.1 eV.", "Our list of phases has no other structure of this formula, so none was compared."], "structure": {"cell": {"a": 3.777, "c": 10.803}, "sites": [["Y", "2a", 0, 0, 0], ["Pt", "4d", 0, 0.5, 0.25], ["B", "4e", 0, 0, 0.3636], ["C", "2b", 0, 0, 0.5]], "relaxed_in": "r²SCAN", "before_relaxation": {"source": "a calculated one from the Materials Cloud three-dimensional crystals database, as copied in the data set Massive Atomic Diversity", "space_group": "I4/mmm", "cell": {"a": 3.754, "c": 10.747}, "sites": [["Y", "2a", 0, 0, 0], ["Pt", "4d", 0, 0.5, 0.25], ["B", "4e", 0, 0, 0.3627], ["C", "2b", 0, 0, 0.5]]}}, "values": {"formation_energy_eV_per_atom": -0.697, "energy_above_hull_meV_per_atom": 62, "cohesive_energy_eV_per_atom": 6.61, "band_gap_eV": 0.0, "states_at_fermi_level_per_eV_per_atom": 0.37, "unenhanced_sommerfeld_coefficient_mJ_per_K2_per_mol_of_atoms": 0.88, "density_g_per_cm3": 11.05, "volume_Å3_per_atom": 12.85, "magnetic_order": "none", "formation_energy_with_spin_orbit_eV_per_atom": -0.688, "band_gap_with_spin_orbit_eV": 0.0, "states_at_fermi_level_with_spin_orbit_per_eV_per_atom": 0.37, "dimensions_of_bonding": 3, "is_polar": false, "nearest_neighbours_Å": {"B–C": 1.47, "Pt–B": 2.25, "Y–C": 2.67}, "neighbours": {"Y": "4 C at 2.67 Å, 8 B at 3.05 Å and 8 Pt at 3.30 Å", "Pt": "4 B at 2.25 Å, 4 Pt at 2.67 Å and 4 Y at 3.30 Å [PtB₄ tetrahedron, angles 107 to 114°]", "B": "1 C at 1.47 Å, 4 Pt at 2.25 Å and 4 Y at 3.05 Å", "C": "2 B at 1.47 Å (180° apart) and 4 Y at 2.67 Å"}, "shortest_distances_of_other_pairs_Å": {"Y–Y": 3.78}, "lowest_mixture_of_other_formulas": [{"formula": "YPt2B", "space_group": "P6_222", "share_of_atoms": 0.667, "formation_energy_eV_per_atom": -1.099, "structure_is_from": "the Materials Project"}, {"formula": "B4C", "space_group": "Cm", "share_of_atoms": 0.208, "formation_energy_eV_per_atom": -0.127, "structure_is_from": "the Materials Project"}, {"formula": "C", "share_of_atoms": 0.125}], "energy_above_that_mixture_meV_per_atom": 62}, "measured": ["Measured: band gap 0 eV (LuNi2B2C type, a metal, no gap)."], "notes_on_the_results": {"notes": ["Through its 4 C, Y shares edges with 4 Y, and corners with 4 Y (Y–C–Y 180°). That count leaves out Pt and B.", "The formation energy is relative to hcp Y (ferromagnetic in r²SCAN, unlike the real metal; the moments lower that metal by about 40 meV per Y atom), fcc Pt, α-rhombohedral B and graphite.", "No lower state came from starting with parallel spins."]}, "run_times": {"relaxation_and_ground_state": ["r²SCAN single point, 5 runs (6 atoms): from 4 s (400 k-points, light settings) to 7 s (1,125 k-points) on 4 vCPUs (AMD EPYC), summing to 28 s.", "r²SCAN relaxation (6 atoms, 512 k-points, 5 steps): 8 s on 4 vCPUs (AMD EPYC).", "r²SCAN relaxation (6 atoms, 1,125 k-points, 4 steps): 5 s on 16 vCPUs (AMD EPYC).", "r²SCAN single point with band energies (6 atoms, 576 k-points, bands at 256 k-points): 12 s on 4 vCPUs (AMD EPYC).", "r²SCAN single point with density of states (6 atoms, 243 k-points, 1,944-point k-mesh for the density of states): 8 s on 4 vCPUs (AMD EPYC).", "r²SCAN+SOC single point with density of states (6 atoms, 243 k-points, 1,944-point k-mesh for the density of states): 8 s on 16 vCPUs (AMD EPYC).", "Together these used 7.2 vCPU-minutes."]}}